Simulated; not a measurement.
{"series": "Hyperfine couplings: added H atoms in amorphous In–Ga–Zn oxides in which Zn is 2/3 of the cations", "what_changes": "how much of the rest is Ga, in place of In, and the rate of cooling where the members' names differ in it", "about": "These values are gathered from the members' own records, and the series may have further members that aren't given here. A pair of members is compared in the methods that have both. The methods disagree on it if two put it in opposite orders, each by more than any stated margin, and it's otherwise too close to tell if one is within that margin. Signs are counted likewise. A percentage is null where the mean size is within the margin. Agreement between methods doesn't show that they're right.", "quantities": [{"quantity": "the mean over a film of the standard deviation of the whole ESR pattern at charge 0 (with a neutral H atom or a hole on O), in mT", "methods_and_checks": ["Plane-wave PAW DFT in VASP 6.6.1, with the potentials In_d, Ga_d_GW, Zn, O and H, at 450 eV, in a periodic amorphous cell of about 72 metal atoms, made self-consistent at the one k-point (¼, ¼, ¼). Each run begins with a rough one in PBEsol, which in a charged cell gives a BRMIX warning, as it starts from neutral atoms. Every run is a single point at a structure that r²SCAN relaxed in our DFT code, in a cell that a learned potential had quenched. A defect's structure is a minimum from a search about one site. It needn't be the lowest there, nor its charge the stable one. The cell has one defect for about 100 O, and a uniform background cancels any charge. Its O are matched to the perfect film's by the least movement, which also names any vacant site, and a distance from the defect is from the nearest of that site and its H. r²SCAN and LAK are meta-GGAs, and HSE06 is a screened hybrid. A hyperfine coupling, as ESR or ENDOR sees it, is between the cell's one unpaired electron and a nucleus, with the atoms at rest, scalar relativity and no spin–orbit coupling. It has an isotropic (Fermi contact) part and a dipolar one, and its principal values include both. The core's polarisation is included for O, and left out for the metals. The nuclear g-factors are 5.586 for ¹H, −0.758 for ¹⁷O, 1.231 for ¹¹⁵In, 1.344 for ⁶⁹Ga and 0.350 for ⁶⁷Zn, from PySCF's table. An atom's spin is that within its own sphere, so the atoms' spins add up to less than one, and H's small sphere holds only about 37% of a neutral H atom's. The spread is the share of the atoms over which the spin lies, by the participation ratio of their spins' sizes. The pattern's standard deviation is that in field of all the ESR lines together, resolved splittings included, from the couplings of all the cell's In, Ga and H, taken as those isotopes, over all directions, at a g of 2 and in a much greater field. It isn't one line's width, and where one nucleus gives most of it, ESR may see separate lines. In, Ga and Zn count as bonded to O within 2.65, 2.35 and 2.5 Å, and to H within 2.45, 2.2 and 2.25, and H to O within 1.3. Such a form is almost never the stable one, and many sites have none. Of about 2,100, 99% lay over the mean of the two neighbouring charges in HSE06, and a neutral H atom by 1.7 to 3.2 eV. In eight small radicals in r²SCAN, each element's largest principal values were on average within 3% of those of PySCF with all electrons. In another, whose spin lies in a p orbital of O, r²SCAN's isotropic part there was 50% too large, and HSE06's 4%. At a Zn with spin in its d shell, the core's term that is left out can exceed the isotropic coupling. In six defects' cells in r²SCAN, four k-points moved the largest isotropic coupling by at most 3%, though in three the gap closed, so a larger cell, which wasn't tried, might not hold the electron so. LAK's and HSE06's values are at r²SCAN's structure, and would differ at their own. No second code has repeated a film. Against the largest principal values at ten nuclei, of interstitial Zn in ZnSe, H in CaF₂, muonium in MgO and the radicals ZnH, GaO and InO, HSE06's median miss was 5%, with eight within 30%, which passes our bars of 15% and three quarters. r²SCAN's was 5%, and LAK's 6%. But the only Ga and In among them, in GaO and InO, were 46 and 68% too small in HSE06, 30 and 44% in r²SCAN, and 10 and 12% in LAK. We found no measured coupling of a vacancy, or in a film. Sites with no such form, which can be most of them, give no value. Two sites that lead to one form count once, and a quantity is over those that have it in all its methods. The methods share their atoms, so they can agree on a difference that is only the sample's scatter."], "members": [{"member": "In:Ga:Zn = 1:0:2, cooled at 10 K/ps", "note": "Over 12 values, with a standard error of about 1.6. In 1, the form relaxes to another structure in HSE06. In 8, the form relaxes to another structure in HSE06, and ionises.", "r²SCAN": 17.9, "LAK": 17.2, "HSE06": 21.4}, {"member": "In:Ga:Zn = 1:1:4, cooled at 10 K/ps", "note": "Over 8 values, with a standard error of about 2.0. In 6, the form relaxes to another structure in HSE06, and ionises.", "r²SCAN": 15.2, "LAK": 14.8, "HSE06": 18.9}, {"member": "In:Ga:Zn = 0:1:2, cooled at 30 K/ps", "note": "Over 8 values, with a standard error of about 1.4. In 4, the form relaxes to another structure in HSE06. In 3, the form relaxes to another structure in HSE06, and ionises.", "r²SCAN": 12.5, "LAK": 12.4, "HSE06": 14.5}], "agreement": {"margin": 2.9, "all methods": {"on_each_member's_sign": {"agree": 3, "disagree": 0}, "on_each_pair's_order": {"agree": 1, "disagree": 0, "too_close_to_tell": 2}}, "LAK against r²SCAN": {"on_each_member's_sign": {"agree": 3, "disagree": 0}, "on_each_pair's_order": {"agree": 1, "disagree": 0, "too_close_to_tell": 2}, "mean_difference": -0.4, "mean_absolute_difference_as_percent_of_the_mean_size": 2.6, "mean_absolute_difference_in_changes_between_members_as_percent_of_their_mean_size": 11.1}, "HSE06 against r²SCAN": {"on_each_member's_sign": {"agree": 3, "disagree": 0}, "on_each_pair's_order": {"agree": 1, "disagree": 0, "too_close_to_tell": 2}, "mean_difference": 3.07, "mean_absolute_difference_as_percent_of_the_mean_size": 20.2, "mean_absolute_difference_in_changes_between_members_as_percent_of_their_mean_size": 31.5}}}, {"quantity": "the mean over a film of ¹H's isotropic coupling at an H that isn't a hydroxyl's at charge 0 (with a neutral H atom or a hole on O), in MHz", "methods_and_checks": ["Plane-wave PAW DFT in VASP 6.6.1, with the potentials In_d, Ga_d_GW, Zn, O and H, at 450 eV, in a periodic amorphous cell of about 72 metal atoms, made self-consistent at the one k-point (¼, ¼, ¼). Each run begins with a rough one in PBEsol, which in a charged cell gives a BRMIX warning, as it starts from neutral atoms. Every run is a single point at a structure that r²SCAN relaxed in our DFT code, in a cell that a learned potential had quenched. A defect's structure is a minimum from a search about one site. It needn't be the lowest there, nor its charge the stable one. The cell has one defect for about 100 O, and a uniform background cancels any charge. Its O are matched to the perfect film's by the least movement, which also names any vacant site, and a distance from the defect is from the nearest of that site and its H. r²SCAN and LAK are meta-GGAs, and HSE06 is a screened hybrid. A hyperfine coupling, as ESR or ENDOR sees it, is between the cell's one unpaired electron and a nucleus, with the atoms at rest, scalar relativity and no spin–orbit coupling. It has an isotropic (Fermi contact) part and a dipolar one, and its principal values include both. The core's polarisation is included for O, and left out for the metals. The nuclear g-factors are 5.586 for ¹H, −0.758 for ¹⁷O, 1.231 for ¹¹⁵In, 1.344 for ⁶⁹Ga and 0.350 for ⁶⁷Zn, from PySCF's table. An atom's spin is that within its own sphere, so the atoms' spins add up to less than one, and H's small sphere holds only about 37% of a neutral H atom's. The spread is the share of the atoms over which the spin lies, by the participation ratio of their spins' sizes. The pattern's standard deviation is that in field of all the ESR lines together, resolved splittings included, from the couplings of all the cell's In, Ga and H, taken as those isotopes, over all directions, at a g of 2 and in a much greater field. It isn't one line's width, and where one nucleus gives most of it, ESR may see separate lines. In, Ga and Zn count as bonded to O within 2.65, 2.35 and 2.5 Å, and to H within 2.45, 2.2 and 2.25, and H to O within 1.3. Such a form is almost never the stable one, and many sites have none. Of about 2,100, 99% lay over the mean of the two neighbouring charges in HSE06, and a neutral H atom by 1.7 to 3.2 eV. In eight small radicals in r²SCAN, each element's largest principal values were on average within 3% of those of PySCF with all electrons. In another, whose spin lies in a p orbital of O, r²SCAN's isotropic part there was 50% too large, and HSE06's 4%. At a Zn with spin in its d shell, the core's term that is left out can exceed the isotropic coupling. In six defects' cells in r²SCAN, four k-points moved the largest isotropic coupling by at most 3%, though in three the gap closed, so a larger cell, which wasn't tried, might not hold the electron so. LAK's and HSE06's values are at r²SCAN's structure, and would differ at their own. No second code has repeated a film. Against the largest principal values at ten nuclei, of interstitial Zn in ZnSe, H in CaF₂, muonium in MgO and the radicals ZnH, GaO and InO, HSE06's median miss was 5%, with eight within 30%, which passes our bars of 15% and three quarters. r²SCAN's was 5%, and LAK's 6%. But the only Ga and In among them, in GaO and InO, were 46 and 68% too small in HSE06, 30 and 44% in r²SCAN, and 10 and 12% in LAK. We found no measured coupling of a vacancy, or in a film. Sites with no such form, which can be most of them, give no value. Two sites that lead to one form count once, and a quantity is over those that have it in all its methods. The methods share their atoms, so they can agree on a difference that is only the sample's scatter."], "members": [{"member": "In:Ga:Zn = 1:0:2, cooled at 10 K/ps", "note": "Over 12 values, with a standard error of about 58. In 1, the form relaxes to another structure in HSE06. In 8, the form relaxes to another structure in HSE06, and ionises.", "r²SCAN": 666.0, "LAK": 652.0, "HSE06": 791.0}, {"member": "In:Ga:Zn = 1:1:4, cooled at 10 K/ps", "note": "Over 8 values, with a standard error of about 67. In 6, the form relaxes to another structure in HSE06, and ionises.", "r²SCAN": 671.0, "LAK": 656.0, "HSE06": 792.0}, {"member": "In:Ga:Zn = 0:1:2, cooled at 30 K/ps", "note": "Over 8 values, with a standard error of about 78. In 4, the form relaxes to another structure in HSE06. In 3, the form relaxes to another structure in HSE06, and ionises.", "r²SCAN": 692.0, "LAK": 683.0, "HSE06": 803.0}], "agreement": {"margin": 111.0, "all methods": {"on_each_member's_sign": {"agree": 3, "disagree": 0}, "on_each_pair's_order": {"agree": 0, "disagree": 0, "too_close_to_tell": 3}}, "LAK against r²SCAN": {"on_each_member's_sign": {"agree": 3, "disagree": 0}, "on_each_pair's_order": {"agree": 0, "disagree": 0, "too_close_to_tell": 3}, "mean_difference": -12.7, "mean_absolute_difference_as_percent_of_the_mean_size": 1.9, "mean_absolute_difference_in_changes_between_members_as_percent_of_their_mean_size": null}, "HSE06 against r²SCAN": {"on_each_member's_sign": {"agree": 3, "disagree": 0}, "on_each_pair's_order": {"agree": 0, "disagree": 0, "too_close_to_tell": 3}, "mean_difference": 119.0, "mean_absolute_difference_as_percent_of_the_mean_size": 17.6, "mean_absolute_difference_in_changes_between_members_as_percent_of_their_mean_size": null}}}, {"quantity": "the mean over a film of ⁶⁷Zn's isotropic coupling at the metal with the most spin at charge 0 (with a neutral H atom or a hole on O), in MHz", "methods_and_checks": ["Plane-wave PAW DFT in VASP 6.6.1, with the potentials In_d, Ga_d_GW, Zn, O and H, at 450 eV, in a periodic amorphous cell of about 72 metal atoms, made self-consistent at the one k-point (¼, ¼, ¼). Each run begins with a rough one in PBEsol, which in a charged cell gives a BRMIX warning, as it starts from neutral atoms. Every run is a single point at a structure that r²SCAN relaxed in our DFT code, in a cell that a learned potential had quenched. A defect's structure is a minimum from a search about one site. It needn't be the lowest there, nor its charge the stable one. The cell has one defect for about 100 O, and a uniform background cancels any charge. Its O are matched to the perfect film's by the least movement, which also names any vacant site, and a distance from the defect is from the nearest of that site and its H. r²SCAN and LAK are meta-GGAs, and HSE06 is a screened hybrid. A hyperfine coupling, as ESR or ENDOR sees it, is between the cell's one unpaired electron and a nucleus, with the atoms at rest, scalar relativity and no spin–orbit coupling. It has an isotropic (Fermi contact) part and a dipolar one, and its principal values include both. The core's polarisation is included for O, and left out for the metals. The nuclear g-factors are 5.586 for ¹H, −0.758 for ¹⁷O, 1.231 for ¹¹⁵In, 1.344 for ⁶⁹Ga and 0.350 for ⁶⁷Zn, from PySCF's table. An atom's spin is that within its own sphere, so the atoms' spins add up to less than one, and H's small sphere holds only about 37% of a neutral H atom's. The spread is the share of the atoms over which the spin lies, by the participation ratio of their spins' sizes. The pattern's standard deviation is that in field of all the ESR lines together, resolved splittings included, from the couplings of all the cell's In, Ga and H, taken as those isotopes, over all directions, at a g of 2 and in a much greater field. It isn't one line's width, and where one nucleus gives most of it, ESR may see separate lines. In, Ga and Zn count as bonded to O within 2.65, 2.35 and 2.5 Å, and to H within 2.45, 2.2 and 2.25, and H to O within 1.3. Such a form is almost never the stable one, and many sites have none. Of about 2,100, 99% lay over the mean of the two neighbouring charges in HSE06, and a neutral H atom by 1.7 to 3.2 eV. In eight small radicals in r²SCAN, each element's largest principal values were on average within 3% of those of PySCF with all electrons. In another, whose spin lies in a p orbital of O, r²SCAN's isotropic part there was 50% too large, and HSE06's 4%. At a Zn with spin in its d shell, the core's term that is left out can exceed the isotropic coupling. In six defects' cells in r²SCAN, four k-points moved the largest isotropic coupling by at most 3%, though in three the gap closed, so a larger cell, which wasn't tried, might not hold the electron so. LAK's and HSE06's values are at r²SCAN's structure, and would differ at their own. No second code has repeated a film. Against the largest principal values at ten nuclei, of interstitial Zn in ZnSe, H in CaF₂, muonium in MgO and the radicals ZnH, GaO and InO, HSE06's median miss was 5%, with eight within 30%, which passes our bars of 15% and three quarters. r²SCAN's was 5%, and LAK's 6%. But the only Ga and In among them, in GaO and InO, were 46 and 68% too small in HSE06, 30 and 44% in r²SCAN, and 10 and 12% in LAK. We found no measured coupling of a vacancy, or in a film. Sites with no such form, which can be most of them, give no value. Two sites that lead to one form count once, and a quantity is over those that have it in all its methods. The methods share their atoms, so they can agree on a difference that is only the sample's scatter."], "members": [{"member": "In:Ga:Zn = 1:0:2, cooled at 10 K/ps", "note": "Over 12 values, with a standard error of about 7. In 1, the form relaxes to another structure in HSE06. In 8, the form relaxes to another structure in HSE06, and ionises.", "r²SCAN": -36.0, "LAK": -36.0, "HSE06": -41.0}, {"member": "In:Ga:Zn = 1:1:4, cooled at 10 K/ps", "note": "Over 8 values, with a standard error of about 9. In 6, the form relaxes to another structure in HSE06, and ionises.", "r²SCAN": -44.0, "LAK": -44.0, "HSE06": -52.0}, {"member": "In:Ga:Zn = 0:1:2, cooled at 30 K/ps", "note": "Over 8 values, with a standard error of about 10. In 4, the form relaxes to another structure in HSE06. In 3, the form relaxes to another structure in HSE06, and ionises.", "r²SCAN": -33.0, "LAK": -34.0, "HSE06": -38.0}], "agreement": {"margin": 14.0, "all methods": {"on_each_member's_sign": {"agree": 3, "disagree": 0}, "on_each_pair's_order": {"agree": 0, "disagree": 0, "too_close_to_tell": 3}}, "LAK against r²SCAN": {"on_each_member's_sign": {"agree": 3, "disagree": 0}, "on_each_pair's_order": {"agree": 0, "disagree": 0, "too_close_to_tell": 3}, "mean_difference": -0.333, "mean_absolute_difference_as_percent_of_the_mean_size": 0.9, "mean_absolute_difference_in_changes_between_members_as_percent_of_their_mean_size": null}, "HSE06 against r²SCAN": {"on_each_member's_sign": {"agree": 3, "disagree": 0}, "on_each_pair's_order": {"agree": 0, "disagree": 0, "too_close_to_tell": 3}, "mean_difference": -6.0, "mean_absolute_difference_as_percent_of_the_mean_size": 15.9, "mean_absolute_difference_in_changes_between_members_as_percent_of_their_mean_size": null}}}]}